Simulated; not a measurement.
{"formula": "MgHgCd2S4", "space_group": "I-42m", "property": "point defect", "of": {"defect": "Eu on Hg's site"}, "method": {"name": "r²SCAN+rVV10 supercell at one k-point, searched from several starting structures in PBEsol, corrected for its size, and set against HSE06's band edges", "program": "VASP 6.6.1, with our DFT code for the band edges and the permittivity, and pydefect 0.10.1 for the correction", "known_error": "Levels of a 4f shell weren't checked against measurement, but in r²SCAN Eu's lay 1.1 and 2.9 eV nearer the valence band, in two crystals, than an empirical model of spectra puts them; formation energies were 0.5 eV off for Schottky and Frenkel pairs, nearly all in halides, and a like calculation of neutral oxygen vacancies was 0.8 eV off."}, "notes": ["Charges from +1 to −1 were calculated, in a supercell of 48 atoms whose images lie 10.9 Å apart. There, at one mean-value k-point, away from Γ, VASP relaxed seven defect structures with PBEsol, and then, with r²SCAN+rVV10, the best at each charge that the defect held. A relaxation stops, often at its first step in the second functional, once it is predicted to gain under 4 meV more in the first or 8 meV in the second, and that gain is counted. One that runs out of steps may have up to 50 meV left. The size correction (after Kumagai and Oba) uses a static permittivity of 9.7 to 10.7 by axis.", "Where Eu has a partly filled d or f shell, its levels are less sure, since r²SCAN misplaces such a shell. Spin–orbit coupling is left out, though it is strong in the f shell of Eu.", "Each charge's spin was set by Hund's rule. Only the nearest neighbours are listed, so longer bonds may be left out.", "The remaining notes are on the crystal's structure and ground state.", "The gap in r²SCAN+rVV10 is typically 20 to 30% too narrow, by our tests."], "caution": "Some of these results are doubtful; see the notes after them.", "structure": {"cell": {"a": 5.8, "c": 11.644}, "sites": [["Mg", "2a", 0, 0, 0], ["Hg", "2b", 0, 0, 0.5], ["Cd", "4d", 0, 0.5, 0.25], ["S", "8i", 0.2409, 0.2409, 0.1227]], "relaxed_in": "r²SCAN+rVV10", "starting_structure": "a calculated one from the Alexandria database"}, "values": {"host_band_gap_eV": 2.21, "stable_charges": [1, 0], "transition_levels": [{"charges": "+1/0", "above_valence_band_eV": 0.85, "below_conduction_band_eV": 1.37}], "formation_energy_with_fermi_level_at_valence_band_top_eV": {"+1": 0.2, "0": 1.05}, "formation_energy_with_fermi_level_in_mid_gap_eV": 1.05, "growth_for_these_energies": {"favours_the_defect": "most", "chemical_potentials_from_elements_at_0_K_eV": {"Eu": -4.6, "Hg": 0.0}, "in_equilibrium_with": ["the phases into which the crystal would decompose, in its place", "elemental Hg", "solid CdS from the Materials Project", "solid MgS from the Materials Project", "solid Eu₃S₄ from the Materials Project"]}, "unpaired_electrons": {"+1": 6, "0": 7}, "capture_of_a_carrier": {"charge_before": 1, "captures": "electron", "zero_phonon_line_eV": 1.37, "relaxation_energy_eV": 0.23, "mean_phonon_energy_meV": 34, "huang_rhys_factor": 6.9, "classical_barrier_to_nonradiative_capture_eV": 1.39, "emission_peak_if_radiative_eV": 1.13, "emission_width_at_300_K_eV": 0.28}}, "ground_state": {"method": "r²SCAN+rVV10", "program": "our DFT code", "energy_above_hull_meV_per_atom": 29, "magnetic_order": "none"}, "notes_on_the_results": {"notes": ["Aligned by the mean electrostatic potential, HSE06's valence-band top lies 0.38 eV below r²SCAN+rVV10's, and its conduction-band bottom 0.25 eV above r²SCAN+rVV10's, whose gap is 1.59 eV with the supercell's settings. These values leave out spin–orbit coupling, which hardly changes the ground state's gap. Unless it is said below, a deep level stays put while those edges move, so its depth changes by that edge's shift.", "At a charge of +1, with six unpaired electrons and 94% of the atoms' spin on one Eu, it has 4 S at 2.66 to 2.69 Å, where Hg had 4 S at 2.56 Å. At a charge of 0, with seven unpaired electrons and 98% of the atoms' spin on one Eu, it has 4 S at 2.74 Å, where Hg had 4 S at 2.56 Å.", "These energies put the crystal 29 meV per atom above its competing phases of other formulas, which is within the functional's error, so it is taken as level with them, which narrows the chemical potentials' range or fixes them.", "At a charge of +1 the defect can capture an electron from the conduction-band bottom, which frees 1.37 eV. The atoms then move, by 1.0 amu^½ Å in mass-weighted distance, and give 0.23 eV to phonons, so the emission peaks at 1.13 eV. Of that relaxation, 0.13 eV is the correction for the cell's size, mostly for the ions' polarisation beyond it. The motion and its forces are only those within the cell. By the forces that set off that motion, the phonons' mean energy is 34 meV, and so the Huang–Rhys factor is 6.9. That makes the band 0.21 eV wide at half its height in the cold, and 0.28 eV at 300 K. The two states' parabolas cross 1.4 eV up, which is the classical barrier to capture without light. Any error in HSE06's gap passes into these energies. Stiff modes rule the phonons' mean energy, so the Huang–Rhys factor is a lower bound. This isn't the light of a transition within Eu's own d or f shells, which wasn't calculated. In our tests in GaN, this method's emission peaks were 0.15 to 0.9 eV too low.", "With the Fermi level at the valence-band top, the formation energy is 4.29 eV at a charge of −1. By these runs that charge is never stable, and in a larger cell the defect may not keep it."]}, "run_times": {"this_property": ["Our DFT code, r²SCAN single point, 2 runs (8 atoms): 6 s (75 k-points) and 14 s (200 k-points) on 4 vCPUs (Intel Xeon 6975P-C).", "Our DFT code, r²SCAN single point with band energies, 3 runs (8 atoms): from 8 s (75 k-points, bands at 3 k-points) to 12 s (75 k-points, bands at 49 k-points) on 4 vCPUs, summing to 30 s.", "Our DFT code, HSE06 single point (8 atoms, 75 k-points): 26 s on 16 vCPUs (AMD EPYC).", "Our DFT code, r²SCAN DFPT Γ-point phonons, permittivity and Born charges with their ground state (8 atoms, 75 k-points, further k-points of its own for the field's response): 33 s on 16 vCPUs (AMD EPYC).", "pydefect, finite-size charge corrections, 8 runs: 2 to 3 s each on 4 vCPUs, summing to 18 s.", "Its runs, timed or not, include those on the perfect crystal, and any on an element, but not those behind its hull of competing phases."]}}